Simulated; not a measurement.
{"formula": "BaPb2IF5", "space_group": "P4/nmm", "property": "dielectric response", "method": {"name": "r²SCAN perturbation theory, at 0 K", "program": "dft", "known_error": "In our tests of r²SCAN on salts of Pb or Bi, without spin–orbit coupling, the static permittivity was typically 17% from the measured one and up to 68% (12 crystals), and no electronic permittivity under 10 was compared with a measurement."}, "notes": ["The indices and the reflectance, at normal incidence, hold well below the gap and above the vibrations, and the polarisability is by Clausius and Mossotti's relation. A single permittivity is a mean over directions, and the single index and the reflectance follow from the mean electronic permittivity. The principal indices are listed lowest first, and the birefringence is their spread.", "Tensors have x along a and y in the plane of a and b, and a Born tensor is that of the atom at its site's listed position, with a row for each direction of the field. An element's sites are numbered in the structure's order.", "The listed frequencies are harmonic, at Γ and transverse, with each degenerate set given once. Stability away from Γ wasn't calculated.", "The remaining notes are on the crystal's structure and ground state.", "Without spin–orbit coupling, the gap in r²SCAN of a halide of Tl or Pb is typically about 10% too narrow.", "With spin–orbit coupling a gap in r²SCAN is usually too narrow, so it needn't be nearer the real one than the gap without."], "values": {"static_permittivity": 22.5, "electronic_permittivity": 3.83, "ionic_permittivity": 18.7, "refractive_index": 1.96, "principal_refractive_indices": [1.867, 2.001, 2.001], "birefringence": 0.134, "reflectance_below_the_gap": 0.105, "electronic_polarisability_Å3_per_formula_unit": 21.2, "static_permittivity_tensor": [[26.6, 0, 0], [0, 26.6, 0], [0, 0, 14.3]], "electronic_permittivity_tensor": [[4.0, 0, 0], [0, 4.0, 0], [0, 0, 3.48]], "born_charges_e": [{"site": "Ba", "mean": 2.95, "tensor": [[2.7, 0, 0], [0, 2.7, 0], [0, 0, 3.45]]}, {"site": "Pb1", "mean": 3.32, "tensor": [[3.4, 0, 0], [0, 3.4, 0], [0, 0, 3.17]]}, {"site": "Pb2", "mean": 3.49, "tensor": [[3.73, 0, 0], [0, 3.73, 0], [0, 0, 3.0]]}, {"site": "I", "mean": -1.61, "tensor": [[-1.83, 0, 0], [0, -1.83, 0], [0, 0, -1.17]]}, {"site": "F1", "mean": -1.51, "tensor": [[-1.14, 0, 0], [0, -1.14, 0], [0, 0, -2.25]]}, {"site": "F2", "mean": -1.66, "tensor": [[-1.71, -0.72, 0.15], [-0.72, -1.71, 0.15], [0.15, 0.15, -1.55]]}], "infrared_active_frequencies_cm-1": [47, 58, 64, 79, 94, 131, 137, 165, 207, 241, 298, 317, 363], "permittivity_that_each_adds": [8.12, 2.22, 0.21, 0.08, 0.39, 4.48, 0.01, 1.35, 0.04, 1.2, 0.47, 0.08, 0.0], "other_optical_frequencies_cm-1": [33, 54, 55, 71, 72, 83, 92, 103, 111, 125, 132, 171, 214, 224, 224, 231, 243, 267, 278, 280, 296, 347, 372], "highest_polar_longitudinal_frequency_cm-1": 373}, "structure": {"origin_choice": 2, "cell": {"a": 6.05, "c": 10.006}, "sites": [["Ba", "2a", 0.75, 0.25, 0], ["Pb", "2c", 0.25, 0.25, 0.2629], ["Pb", "2c", 0.25, 0.25, 0.6961], ["I", "2b", 0.75, 0.25, 0.5], ["F", "2c", 0.25, 0.25, 0.0344], ["F", "8j", 0.0141, 0.0141, 0.8222]], "relaxed_in": "r²SCAN", "starting_structure": "a calculated one from the Materials Project"}, "ground_state": {"method": "r²SCAN", "program": "dft", "energy_above_hull_meV_per_atom": 0, "magnetic_order": "none"}, "notes_on_the_results": {"notes": ["Of the 18.7 that the ions add to the mean permittivity, 8.12 comes from the vibration at 47 cm⁻¹ (kinetic energy 77% I and 15% Ba), 4.48 from that at 131 cm⁻¹ (86% F and 12% Pb) and 2.22 from that at 58 cm⁻¹ (79% I, 10% Pb and 10% Ba). The polar vibrations' mean frequency, weighted by what each adds and taken over inverse squares, is 63 cm⁻¹.", "The lowest optical vibration's kinetic energy is 47% Pb, 28% F and 23% Ba, and the highest one's 97% F.", "The structure's symmetry forbids piezoelectricity."]}, "run_times": {"this_property": ["r²SCAN DFPT Γ-point phonons, permittivity and Born charges with their ground state (18 atoms, 36 k-points, further k-points of its own for the field's response): 53 s on 16 vCPUs (AMD EPYC)."]}}